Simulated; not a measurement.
{"formula": "Mg2GaSbN4", "space_group": "Pmn2_1", "property": "doping limits", "method": {"name": "r²SCAN supercells of the charged native defects, at one k-point, corrected for their size, and set against HSE06's band edges", "program": "VASP 6.6.1, with our DFT code for the band edges and the permittivity, and pydefect 0.10.1 for the correction", "known_error": "Where two crystals' limits differed by 0.75 eV or more, the one with the lower value had reached the higher measured carrier density in 26 of 26 p-type pairs, mostly against three oxides, and 36 of 47 n-type ones, and in wide gaps the limits can be too hopeful by 0.7 eV or more."}, "notes": ["The limits are from vacancies of Mg, Ga, Sb and N; interstitial Mg, Ga, Sb and N; the antisites N on Mg, N on Ga, Mg on N, Ga on N, Ga on Mg, Sb on Mg, Sb on Ga, Mg on Ga, Mg on Sb and Ga on Sb. Net charges are in brackets, with any spin. With its electrons paired, each is taken at its usual charges, or, if it has none, at growing charges of both signs, up to one that is too great for it, and beyond 4 only as far as its ions' full charges lead. Unpaired electrons are tried where one of those states has a level for them. A listed state needn't be the defect's stable one anywhere in the gap, and at a high charge may include carriers that the host traps beside it. The supercell has 64 atoms, and its images lie 10.3 Å apart. There, at one mean-value k-point, away from Γ, VASP relaxed 162 defect structures with PBEsol, and then, with r²SCAN, each defect's best at each charge that it held. A relaxation stops, often at its first step in the second functional, once it is predicted to gain under 4 meV more in the first or 8 meV in the second, and that gain is counted. One that runs out of steps may have up to 50 meV left. The size correction (after Kumagai and Oba) uses a static permittivity of 7.9 to 9.8 by axis.", "A limit is the Fermi level at which the first of these native defects costs nothing, and says nothing of whether a dopant dissolves or is shallow.", "The remaining notes are on the crystal's structure and ground state.", "The gap in r²SCAN is typically 20 to 30% too narrow, by our tests."], "structure": {"cell": {"a": 6.55, "b": 5.872, "c": 5.34}, "sites": [["Mg", "4b", 0.2497, 0.1658, 0], ["Ga", "2a", 0, 0.3377, 0.4949], ["Sb", "2a", 0, 0.6579, 0.9945], ["N", "2a", 0, 0.3436, 0.1298], ["N", "2a", 0, 0.6499, 0.6212], ["N", "4b", 0.2482, 0.1757, 0.6063]], "relaxed_in": "r²SCAN", "starting_structure": "a calculated one from the Alexandria database"}, "values": {"host_band_gap_eV": 2.64, "p_type_limit_above_valence_band_eV": 1.32, "n_type_limit_below_conduction_band_eV": 0.49, "growth_for_these_limits": "the one that needs the least gas"}, "ground_state": {"method": "r²SCAN", "program": "our DFT code", "energy_above_hull_meV_per_atom": 0, "magnetic_order": "none"}, "notes_on_the_results": {"notes": ["Aligned by the mean electrostatic potential, HSE06's valence-band top lies 0.58 eV below r²SCAN's, and its conduction-band bottom 0.20 eV above r²SCAN's, whose gap is 1.86 eV with the supercell's settings. These values leave out spin–orbit coupling, which hardly changes the ground state's gap. The chemical potentials are bounded by the crystal's competing phases, calculated in our DFT code with r²SCAN at 0 K, and by N₂ at 1000 K and 1 bar, with free energies from CODATA and the NIST-JANAF tables. Any lower form of its own formula is ignored.", "p-type limit: 1.32 eV, counted from the valence-band top into the gap. With the Fermi level there, Ga on Mg (+) costs nothing. This is with chemical potentials, counted from the elements at 0 K, of −1.49 eV for Mg, −1.24 eV for Ga, 0.00 eV for Sb and −0.07 eV for N, in equilibrium with elemental Sb, solid GaN from the Materials Project, solid Mg₂SbN₃ from the Materials Project and solid Mg₃N₂ from the Materials Project. By these energies the crystal can't form from N₂ at 1000 K and 1 bar (−1.03 eV for N), so the growth that needs the least of that gas is taken, whether or not it is the best. For p-type doping it is usually the worst.", "In that growth, with the Fermi level at the valence-band top, the formation energies, in the order in which the donors would pin it, are −1.32 eV for Ga on Mg (+), −2.07 eV for Sb on Ga (2+), −1.94 eV for Sb on Mg (3+), −0.35 eV for the N vacancy (+), −0.61 eV for the N vacancy (2+, spin 1/2), −0.39 eV for Sb on Mg (2+, spin 1/2), −0.29 eV for interstitial Mg (2+), −0.36 eV for the N vacancy (3+), −0.32 eV for Mg on N (3+), −0.03 eV for Ga on N (4+), 0.17 eV for Mg on N (4+, spin 1/2), 0.07 eV for Sb on Ga (+, spin 1/2), 1.11 eV for Mg on N (5+), 0.71 eV for Ga on N (3+, spin 1/2), 1.10 eV for interstitial Ga (3+), 2.36 eV for interstitial Sb (5+), 1.59 eV for interstitial N (3+), 1.06 eV for Mg on N (2+, spin 1/2), 2.34 eV for interstitial Sb (4+, spin 1/2), 1.24 eV for interstitial N (2+, spin 1/2), 2.32 eV for interstitial Sb (3+), 3.66 eV for N on Mg (4+, spin 1/2), 3.13 eV for N on Ga (3+, spin 1/2), 3.51 eV for N on Mg (3+), 2.37 eV for Ga on N (2+), 2.45 eV for interstitial Ga (2+, spin 1/2), 1.49 eV for Sb on Mg (+), 3.45 eV for N on Ga (2+), 4.00 eV for N on Mg (2+, spin 1/2), 2.05 eV for interstitial N (+), 3.33 eV for Mg on N (+), 4.17 eV for interstitial Ga (+), 4.62 eV for N on Ga (+, spin 1/2) and 5.38 eV for N on Mg (+). Where a defect costs more at a greater charge, by these energies it never takes that charge with the Fermi level in the gap. Ga on Mg (+) has 4 N at 1.97 to 1.99 Å, where Mg had 4 N at 2.06 to 2.10 Å.", "n-type limit: 0.49 eV, counted from the conduction-band bottom into the gap. With the Fermi level there, Mg on Ga (−) costs nothing. This is in the same growth.", "In that growth, with the Fermi level at the conduction-band bottom, the formation energies, in the order in which the acceptors would pin it, are −0.49 eV for Mg on Ga (−), 0.76 eV for Ga on Sb (2−), 2.18 eV for Mg on Sb (3−), 2.45 eV for Mg on Sb (2−, spin 1/2), 4.65 eV for the Ga vacancy (3−), 1.70 eV for Ga on Sb (−, spin 1/2), 3.49 eV for the Mg vacancy (2−), 9.39 eV for the Sb vacancy (5−), 5.78 eV for interstitial N (3−), 7.94 eV for the Sb vacancy (4−, spin 1/2), 10.68 eV for N on Ga (5−, spin 1/2), 8.80 eV for N on Ga (4−), 13.54 eV for N on Ga (6−), 4.71 eV for the Ga vacancy (2−, spin 1/2), 4.99 eV for interstitial N (2−, spin 1/2), 7.52 eV for N on Ga (3−, spin 1/2), 7.93 eV for N on Mg (3−), 2.72 eV for the N vacancy (−), 5.64 eV for N on Ga (2−), 2.97 eV for interstitial N (−), 6.33 eV for N on Mg (2−, spin 1/2), 7.42 eV for Ga on N (2−), 4.24 eV for the Mg vacancy (−, spin 1/2), 5.94 eV for N on Mg (−), 5.96 eV for N on Ga (−, spin 1/2) and 6.46 eV for Ga on N (−, spin 1/2). Where a defect costs more at a greater charge, by these energies it never takes that charge with the Fermi level in the gap. Mg on Ga (−) has 4 N at 2.05 Å, where Ga had 4 N at 1.95 to 1.98 Å.", "HSE06 often falls short in a gap this wide. DD-RSH-CAM, a hybrid whose exact exchange follows the crystal's screening in r²SCAN, puts the band edges 3.2 eV apart, by our DFT code and without spin–orbit coupling. With its edges in place of HSE06's, the same defects would give a p-type limit of 1.77 eV and an n-type limit of 0.61 eV. In our tests on four oxides and nitrides, published n-type limits lay within about 0.2 eV of DD-RSH-CAM's, and three p-type ones between the two hybrids'.", "N on Ga (4+), Ga on N (6+) and Ga on N (5+) are left out, since each doesn't hold that charge here, and takes electrons from the valence band or from distant atoms. The N vacancy (3−), the N vacancy (2−), N on Mg (5−), N on Mg (4−), Mg on N (−), Ga on N (4−), Ga on N (3−), Ga on Mg (−), Ga on Sb (4−) and Ga on Sb (3−) are left out, since each doesn't hold that charge here, and gives electrons to the conduction band or to distant atoms. Whether a defect holds a charge was tested only in PBEsol or r²SCAN, so a state that is left out might be held with the Fermi level between r²SCAN's band edge and HSE06's."]}, "run_times": {"this_property": ["Our DFT code, r²SCAN single point (16 atoms, 48 k-points): 5 s on 4 vCPUs (AMD EPYC 9R45).", "Our DFT code, HSE06 single point with band energies (16 atoms, 54 k-points, bands at 2 k-points): 60 s on 16 vCPUs (AMD EPYC).", "Our DFT code, r²SCAN single point with band energies (16 atoms, 108 k-points, bands at 4 k-points): 16 s on 4 vCPUs (AMD EPYC).", "Our DFT code, r²SCAN DFPT Γ-point phonons, permittivity and Born charges with their ground state (16 atoms, 72 k-points, 336-point k-mesh for the density and further k-points of its own for the field's response): 1.8 min on 16 vCPUs (AMD EPYC).", "pydefect, finite-size charge corrections, 223 runs: 1 to 4 s each on 4 vCPUs, summing to 7.7 min.", "Our DFT code, r²SCAN DFPT permittivity and Born charges with their ground state (16 atoms, 72 k-points, 336-point k-mesh for the density and further k-points of its own for the field's response): 70 s on 16 vCPUs (AMD EPYC).", "Our DFT code, RPA@r²SCAN dielectric matrix at one q-point with its ground state (16 atoms, 2 k-points, 857 empty bands, 150 eV screening cutoff): 16 s on 16 vCPUs (AMD EPYC).", "Our DFT code, DD-RSH-CAM single point (16 atoms, 54 k-points): 57 s on 16 vCPUs (AMD EPYC).", "Our DFT code, DD-RSH-CAM's screened stand-in single point with band energies (16 atoms, 54 k-points, bands at 2 k-points): 91 s on 16 vCPUs (AMD EPYC).", "Its runs, timed or not, include those on the perfect crystal, and any on an element, but not those behind its hull of competing phases."]}}